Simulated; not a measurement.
{"formula": "MgSn(BO3)2", "space_group": "R-3", "property": "Seebeck coefficient against doping and temperature", "of": {"carriers": "holes"}, "method": {"name": "Boltzmann equation at a constant relaxation time, on HSE06's bands with spin–orbit coupling, as our own script fitted them to its levels and r²SCAN's", "program": "The DFT code and BoltzTraP2 26.3.1"}, "notes": ["BoltzTraP2 interpolated the bands from 345 k-points that symmetry leaves distinct, and misses further points near the edges by about 1 meV.", "Each mass is that of one parabolic band with as many holes and the same conductivity or Seebeck coefficient.", "The values without an axis are for grains of all orientations side by side.", "While one sign of carrier conducts, the coefficient depends on how the relaxation time changes with energy, and not on its length. The second set of values has scattering in proportion to the density of states, which in doped crystals missed measurements by more, nearly always falling short, and sometimes had the wrong sign.", "Doping only moves the Fermi level in the static crystal's bands, which is crude at 10²¹ per cm³. Phonon drag and polarons are left out, and whether the crystal can be so doped or so heated isn't calculated.", "The remaining notes are on the crystal's structure and ground state.", "The gap in r²SCAN is typically 20 to 30% too narrow, by our tests."], "caution": "Some of these results are doubtful; see the notes after them.", "values": {"net_doping_per_cm3": [1e+18, 1e+19, 1e+20, 1e+21], "seebeck_coefficient_microvolt_per_K": {"300 K": [815, 617, 419, 226], "600 K": [875, 677, 478, 280], "900 K": [899, 701, 502, 303]}, "seebeck_coefficient_with_scattering_by_density_of_states_microvolt_per_K": {"300 K": [771, 573, 377, 202], "600 K": [860, 662, 464, 268], "900 K": [890, 692, 494, 295]}, "seebeck_coefficient_by_axis_microvolt_per_K": {"a": {"300 K": [818, 620, 422, 229], "600 K": [872, 673, 475, 276], "900 K": [892, 694, 495, 296]}, "c": {"300 K": [777, 579, 382, 197], "600 K": [909, 711, 513, 321], "900 K": [955, 757, 559, 361]}}, "conductivity_over_relaxation_time_1e18_per_ohm_m_s": {"300 K": [0.0084, 0.084, 0.84, 8.1], "600 K": [0.0076, 0.076, 0.76, 7.5], "900 K": [0.0069, 0.069, 0.68, 6.8]}, "conductivity_over_relaxation_time_by_axis_1e18_per_ohm_m_s": {"a": {"300 K": [0.012, 0.12, 1.2, 11], "600 K": [0.01, 0.1, 1.0, 10], "900 K": [0.0092, 0.092, 0.92, 9.0]}, "c": {"300 K": [0.0022, 0.022, 0.22, 1.9], "600 K": [0.002, 0.02, 0.2, 1.9], "900 K": [0.0022, 0.022, 0.22, 2.2]}}, "fermi_level_below_the_valence_band_top_eV": {"300 K": [-0.18, -0.12, -0.06, 0.0], "600 K": [-0.41, -0.3, -0.18, -0.05], "900 K": [-0.66, -0.48, -0.3, -0.12]}, "conductivity_mass_in_electron_masses": {"300 K": [3.3, 3.3, 3.4, 3.5], "600 K": [3.7, 3.7, 3.7, 3.8], "900 K": [4.1, 4.1, 4.1, 4.2]}, "seebeck_mass_in_electron_masses": {"300 K": [12, 12, 12, 12], "600 K": [9.6, 9.6, 9.6, 9.3], "900 K": [7.7, 7.7, 7.7, 7.5]}, "highest_power_factor_over_relaxation_time_1e10_W_per_m_K2_s": {"300 K": 42, "600 K": 59, "900 K": 62}, "doping_at_that_power_factor_per_cm3": {"300 K": 1e+21, "600 K": 1e+21, "900 K": 1e+21}, "seebeck_coefficient_at_that_power_factor_microvolt_per_K": {"300 K": 226, "600 K": 280, "900 K": 303}, "gap_of_these_bands_eV": 5.84}, "structure": {"cell": {"a": 4.715, "c": 14.937}, "sites": [["Mg", "3a", 0, 0, 0], ["Sn", "3b", 0, 0, 0.5], ["B", "6c", 0, 0, 0.248], ["O", "18f", 0.0024, 0.2932, 0.2485]], "relaxed_in": "r²SCAN", "starting_structure": "a calculated one from the Materials Project"}, "ground_state": {"method": "r²SCAN", "program": "dft", "energy_above_hull_meV_per_atom": 0, "magnetic_order": "none"}, "notes_on_the_results": {"notes": ["The bands are r²SCAN's, corrected by a fit to HSE06's own levels at 57 k-points. Near the edges the fit misses a point that is left out of it by about 3 meV, on average.", "The bands have a gap of 5.84 eV, against a gap of 4.68 eV in r²SCAN with spin–orbit coupling.", "Within 0.3 eV of their top, the valence bands have maxima at a point near k = (0.33, 0.24, 0.03) (6 valleys), at Γ (one valley, shared by 2 bands, 0.08 eV lower) and at a point near k = (0.33, 0.3, 0.69) (2 valleys, 0.08 eV lower). Here k is in the reciprocal axes of the conventional cell. Valleys with a barrier of under 15 meV between them count as one.", "The highest power factor is sought among the dopings of 10¹⁷ to 10²¹ per cm³ that give the coefficient the carriers' own sign, and leave the Fermi level within 0.5 eV of the gap. At 300, 600 and 900 K it is still rising at one of those limits."], "on_the_method": {"known_error": "In our only tests with gaps over 1 eV in r²SCAN, on three oxides and TiCoSb, whose gaps reach 2.2 eV, it fell short of all 14 measured coefficients, typically by a third."}}, "run_times": {"this_property": ["r²SCAN+SOC single point with band energies, 4 runs (10 atoms, 100 k-points): from 6 s (bands at 14 k-points) to 14 s (bands at 148 k-points) on 16 vCPUs (AMD EPYC), summing to 43 s.", "r²SCAN+SOC single point with band energies, 2 runs (10 atoms, 100 k-points): 10 s (bands at 9 k-points) and 11 s (bands at 8 k-points) on 4 vCPUs (AMD EPYC).", "Gaussian-process model of a hybrid's correction to the bands, 3 runs: 2 to 3 s each on 4 vCPUs (Intel Xeon), summing to 7 s.", "HSE06+SOC single point with band energies, 2 runs (10 atoms, 4×4×4 k-mesh, light settings): 42 s (bands at 19 k-points) and 68 s (bands at 24 k-points) on 16 vCPUs (AMD EPYC).", "BoltzTraP2, band interpolation and Boltzmann transport (10 atoms, 6 bands, 345 irreducible k-points): 8 s on 4 vCPUs (Intel Xeon).", "BoltzTraP2, band interpolation and search for valleys (10 atoms, 6 bands, 345 irreducible k-points): 5 s on 4 vCPUs (Intel Xeon).", "Together these used 44 vCPU-minutes."]}}